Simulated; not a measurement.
{"formula": "SrLaCu10", "space_group": "Pmmm", "property": "orbital make-up of the electronic states", "method": {"name": "r²SCAN, with Löwdin's projections of the states", "program": "our DFT code", "known_error": "In our tests on 61 crystals, our DFT code and VASP agreed within 0.05 eV on a centre and 1 point on a share nine times in ten, but another choice of orbitals often changes a share by 10 to 60% of itself, and typically moves a centre by 0.1 eV, or by 0.3 for an early metal's d and 0.7 for a metal's p."}, "notes": ["Our DFT code projects the states on free atoms' orbitals, made orthogonal by Löwdin's method, and our own script averages over energy, so counts and shares are approximate.", "A shell's centre is the mean energy of the middle 80% of its filled states, over all its element's atoms, and its marks are the means around their 10% and 90% points. Its count includes its share of the bonds, so a formally empty shell has one too.", "Energies are from the Fermi level, and states are counted down to −12 eV, or −17 for La 5d. A shell may have gaps between its marks, so its centre is a mean and needn't be a level. Weight in a distant band can pull a mark far out, and the centre too.", "Densities of states are of both spins, and are converged to about 5%, except beside narrow peaks and in dips. Those at the Fermi level are averaged over about 0.1 eV, so beside a steep edge they take in its tail.", "The empty d shell of Sr is projected on for the shares, and not for the counts.", "The d shells of Sr and La are wide enough to take in part of the neighbours' states, so their weight in the filled states and at the Fermi level can be too high.", "The f shell of La is empty in the free atom, so its count is mixed in from other states, and its weight in the filled states and at the Fermi level depends much on the projection."], "caution": "Some of these results are doubtful; see the notes after them.", "structure": {"cell": {"a": 4.015, "b": 5.191, "c": 8.971}, "sites": [["Sr", "1a", 0, 0, 0], ["La", "1g", 0, 0.5, 0.5], ["Cu", "1d", 0.5, 0, 0.5], ["Cu", "1f", 0.5, 0.5, 0], ["Cu", "2q", 0, 0, 0.3344], ["Cu", "2r", 0, 0.5, 0.1678], ["Cu", "4v", 0.5, 0.2527, 0.2533]], "relaxed_in": "r²SCAN", "starting_structure": "a calculated one from the Alexandria database"}, "values": {"filled_shells": {"La 5d": {"electrons_per_atom": 2.5, "centre_eV": -2.83, "lower_mark_eV": -5.6, "upper_mark_eV": -0.2}, "La 4f": {"electrons_per_atom": 0.2, "centre_eV": -2.55, "lower_mark_eV": -4.4, "upper_mark_eV": -0.3}, "Cu 3d": {"electrons_per_atom": 9.8, "centre_eV": -3.16, "lower_mark_eV": -4.3, "upper_mark_eV": -2.2}}, "states_at_the_fermi_level_per_eV_per_atom": 0.47, "mean_states_per_eV_per_atom_in_ranges_from_the_fermi_level": {"−1.5 to 0 eV": 0.34, "−0.3 to 0 eV": 0.44, "0 to 0.3 eV": 0.52, "0 to 1.5 eV": 0.5}, "shares_at_the_fermi_level_percent": {"Cu 3d": 22, "La 5d": 20, "Sr 4d": 9, "La 4f": 2, "the rest": 46}, "states_at_the_fermi_level_per_eV_per_atom_of_its_element": {"Sr 4d": 0.53, "La 5d": 1.16, "La 4f": 0.086, "Cu 3d": 0.12}}, "ground_state": {"method": "r²SCAN", "program": "our DFT code", "energy_above_hull_meV_per_atom": 1, "magnetic_order": "none"}, "notes_on_the_results": {"notes": ["Within 1.5 eV of the Fermi level the density of states, per eV and atom and averaged over about 0.1 eV, is highest (0.53) at +0.30 eV. Within 1.5 eV of the Fermi level it is lowest (0.27) at −0.85 eV.", "The rest of the states lies in shells that aren't named, such as most elements' outer s, or in no orbital, as between the atoms. At the Fermi level it is so large that the named shells are a poor description. Most metals' empty p shells aren't projected on, so their neighbours' counts and shares take in part of that weight."]}, "run_times": {"this_property": ["Our DFT code, r²SCAN single point with density of states, 2 runs (12 atoms, 252 k-points, 1,664-point k-mesh for the density of states): 40 to 50 s each on 16 vCPUs (AMD EPYC).", "Of these, the runs added for the analysis of the shells (methods run: r²SCAN) used 11 vCPU-minutes.", "Of these, the runs added for the analysis of the Fermi level (methods run: r²SCAN) used 13 vCPU-minutes.", "A calculation may also rest on runs that weren't added for it."]}}